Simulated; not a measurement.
{"title": "A matched pair for the selective deposition of Mo: Mo(PhEt)₂, with no inhibitor, on Mo(110) and on HfO₂", "precursor": "Mo(PhEt)₂ [bis(ethylbenzene)molybdenum]", "co-reactant": "H₂ [hydrogen]", "series": ["Selective deposition: each precursor, with no inhibitor, on two surfaces. The first is bare Mo(110), and the second is amorphous HfO₂ with 6.7 OH per nm²", "Selective deposition: Mo(PhEt)₂ [bis(ethylbenzene)molybdenum], with no inhibitor, on two surfaces. The first is bare Mo(110), and the second is each member in turn"], "method": "Plane-wave PAW DFT, on periodic slabs. Learned potentials quenched any glass and proposed the poses and paths, and r²SCAN+rVV10 refined the lowest, so it gives the structures, bond lengths and charges. The other functionals' energies are single points on those structures, with hybrids only where the slab has a gap. A lower pose or path may exist, and only a few sorts of first reaction were searched.", "known_errors": "Such calculations failed our test of whether they predict a measured selectivity. A kinetic rule, which we fixed beforehand, turned their energies into a call of growth on one surface, on the other, or with no selectivity. It was right for 22 of 50 published cases (44%), where always saying “no selectivity” is right for 25. Of the 25 selective cases it got 6 and had 3 backwards, and it called 9 of the other 25 selective. Where all the functionals agreed it was right for 19 of 38. On 24 further cases it got 11, as does that same guess. This tests the slabs, the energies and that rule together, and says nothing of any one energy's accuracy. The simpler comparisons of rates that are given here weren't tested themselves, and neither they nor the methods' agreement should be read as a forecast of whether or where a film grows. Each surface is one small, ideal patch, which is taken to stay as it is. A rate is that of the most reactive site that was found, however scarce, so a face with few such sites can seem as reactive as one with many. Steps, grain boundaries, dirt, later reactions, the precursor's decomposition in the gas and the growth of nuclei are left out, so a ratio of first steps' rates isn't a film's selectivity. This method's transition states missed our check against measurements: r²SCAN+rVV10 put 18 of 19, mostly of small molecules on silicon and metals, lower against the gas than experiments do, and was off by 0.38 eV on average (76% of their mean size, or 3.7 decades in a rate at 250 °C), and rev-vdW-DF2 by 0.30 eV (59%). A second check judged r²SCAN+rVV10's mean errors by pass marks that we fixed beforehand. Its measurements are mostly of small molecules, and its desorptions mostly of weakly bound ones, near 200 K. The 55 free-energy barriers to desorption from metals were 22% off, mostly too high, which passes, but is no better than guessing one value for all (rev-vdW-DF2 was 30% off, mostly too low, and misses). Without Au and Ag r²SCAN+rVV10's error is 32%, which would miss. The 31 on bare oxides and graphite were 18% off, which passes (rev-vdW-DF2 was 29% off, and misses). The 20 prefactors of desorption were 1.5 decades off, mostly too high, which only just passes, but is no better than guessing one value for all. The 16 free-energy barriers to a first reaction on metals were 26% off, mostly too low, which misses (rev-vdW-DF2 was 26% off, mostly too low, and misses). The 14 free-energy barriers to a layer's decomposition on metals were 51% off, mostly too high, which misses, and is no better than guessing one value for all (rev-vdW-DF2 was 50% off, and misses). The worst was four times too high, in a perfect layer that left its fragments no free site, and 3 more layers gave no value. The 10 chances that a precursor reacts at a collision were 4.2 decades off, too high in 8, which misses, and is no better than guessing one value for all (rev-vdW-DF2 was 4.0 decades off, too high in 8, and misses). About half of those references are our estimates from the dose that saturates a face, whereas the calculation is for its best site. The 12 chances that H₂ or CH₄ reacts at a collision with a metal were 1.6 decades off, too high in 12, which passes (rev-vdW-DF2 was 1.0 decades off, too high in 10, and passes). The 43 full layers' densities were 27% off, which misses. On metals the outcome was right for 42 of 43 molecules that react on heating, and 18 of 27 that leave whole, which misses. Another 5 of its slowest cases hadn't ended. No rate was checked for a precursor of Mo, Ru or Hf, on a native oxide, or for any precursor on a layer.", "definitions": "Energies are electronic ones, in eV, with no zero-point term. A binding energy, a top and a reaction energy count from the surface and the molecule apart, and are negative where they lie lower. A reaction's top is its highest saddle, or what stands in for one, and its products may lie higher still. Its barrier is that top above the whole molecule's bound state, as it's given. No barrier was searched between that state and the gas or a path's start, so the desorption barrier is taken as the binding's size. A reaction's values are those of the site where its path was followed, and its product may lie lower at another. A table of the fastest reaction's rates takes each method's own fastest at each temperature. A star marks what is bound to the surface, and ·H a molecule or ligand that has taken up a hydrogen.", "rates": {"about": "Rates are by transition-state theory, from each named method's energies on r²SCAN+rVV10's structures, with a value for each temperature. The spread is the range of the methods' logarithms. rev-vdW-DF2 and optB88-vdW are close kin, so their agreement shows little. Gases are ideal, with their translation, rigid rotation, symmetry number and spin. Calculated vibrations are r²SCAN+rVV10's harmonic ones, of the whole molecule and of the surface's light atoms that it engages. A small imaginary one counts as real, and any under 50 cm⁻¹ is raised to that. Estimated vibrations come from a rule of ours, which turns a gas's rigid motions into soft vibrations and is fitted to calculated ones, so their prefactors are only typical ones. On 919 calculated states, most of them outside that fit, it misses the free energy's thermal part by 12% on average (about 13-fold in a rate at 280 °C), and by far more with bulky ligands, so it's shifted to match a like calculated state where there is one. Where H₂ meets a precursor's fragment, the estimate for a top or an added product is instead the median of the like calculated ones, which misses those by 7% on average. Every site is taken to cover 0.2 nm², to match the calculated one, to ignore its neighbours and to trap each molecule that strikes it while it's empty. Desorption follows from that by detailed balance. “At once” marks a constant over kT/h, about 10¹³ s⁻¹, where this theory fails and no spread is given. A reaction's rate is how fast an unreacted site is converted for good, if that were its only reaction. A product can fall back until its by-product leaves, or until a further step uses it up, which is assumed to take a second. Only the time that a site spends unreacted is counted, so a rate can exceed that step's. An H atom that splits off an arriving molecule on a metal is assumed not to return. The rate includes the wait for a molecule, so it can't exceed the collisions, and methods that all reach that limit may still differ on the barrier. Tunnelling, other conformers and a weakly bound molecule's free gliding are left out, so the spread isn't the whole error. These are single steps on an ideal face, and not rates of growth.", "celsius": [150, 250, 350], "pressures_Pa": {"precursor": 10, "co-reactant": 100}}, "surfaces": {"Mo(110)": {"is": "bare Mo(110)", "work_function_eV": {"r²SCAN+rVV10": 4.74}}, "HfO₂": {"is": "amorphous HfO₂ with 6.7 OH per nm²", "note": "This is one patch of 1.2 nm² of one glass, whose sites differ from each other and from other patches'.", "slab's_band_edges_from_the_vacuum_eV": {"r²SCAN+rVV10": {"highest_filled": -5.69, "lowest_empty": -1.4}, "HSE06-D3(BJ)": {"highest_filled": -6.39, "lowest_empty": -1.07}}}}, "precursor_on_the_clean_surfaces": {"HfO₂": {"cell": "1.19 nm², 105 atoms before the gas, 1×1 k-points and 540 eV", "doubts": ["Some of these results are doubtful; see the notes after them."], "whole_molecule": {"held_by": "no bond or hydrogen bond, going by distances", "shortest_distances_Å": {"its H to the face's Hf": 2.88}, "bader_charge_of_the_bound_molecule_e": 0.03, "binding_energy_eV": {"r²SCAN+rVV10": -1.4, "rev-vdW-DF2": -1.15, "optB88-vdW": -1.52, "HSE06-D3(BJ)": -1.65, "ωB97M-V": -1.54, "spread": "0.50 eV (36%)"}, "vibrations": "calculated", "desorption": {"log10_prefactor_per_second_at_250_C": 17.8, "log10_rate_constant_per_second": {"r²SCAN+rVV10": [2.6, 5.5, 7.5], "rev-vdW-DF2": [5.5, 7.9, 9.5], "optB88-vdW": [1.1, 4.3, 6.5], "HSE06-D3(BJ)": [-0.5, 3.1, 5.4], "ωB97M-V": [0.9, 4.1, 6.3], "spread": [6.0, 4.8, 4.1]}}}, "fastest_reaction_by_r²SCAN+rVV10_at_250_C": {"equation": "O–H* + Mo(PhEt)₂ → O–Mo(PhEt)(PhEt·H)*", "doubts": ["Some of these results are doubtful; see the notes after them."], "sort": "addition of the face's O–H to its PhEt ligand and its Mo", "lengths_at_its_top_Å": {"O–H, parting": 1.23, "H–C, forming": 1.4, "Mo–O, forming": 2.22}, "bader_charge_of_the_gas's_atoms_at_its_end_e": 0.71, "reaction_energy_eV": {"r²SCAN+rVV10": -0.99, "rev-vdW-DF2": -0.73, "optB88-vdW": -1.21, "HSE06-D3(BJ)": -0.98, "ωB97M-V": -1.01, "spread": "0.48 eV (48%)"}, "vibrations": "calculated", "log10_prefactor_per_second_at_250_C": 11.9, "notes_on_the_results": {"doubts": ["By r²SCAN+rVV10 at 250 °C its product mostly falls back, so its rate rests on the assumed further step, and would be higher if that is quicker.", "On its path the molecule comes near its periodic image, so the values include that contact."]}}, "other_reactions": [{"equation": "Mo(PhEt)₂ → Mo(PhEt)* + PhEt", "doubts": ["Its top is the highest structure on the lowest way through all that DFT's search calculated, and may be no true saddle.", "Some of these results are doubtful; see the notes after them."], "r²SCAN+rVV10": {"reaction_energy_with_the_by_product_in_the_gas_eV": 0.69}, "notes_on_the_results": {"doubts": ["On its path the molecule comes near its periodic image, so the values include that contact."]}}], "notes_on_the_results": {"doubts": ["The bound molecule comes within 2.8 Å of its periodic image, so its energy includes that contact."]}}}, "co_reactant_on_the_clean_surface": {"Mo(110)": {"cell": "1.12 nm², 64 atoms before the gas, 3×3 k-points and 510 eV", "whole_molecule": {"held_by": "2 bonds between its H and the face's Mo", "shortest_distances_Å": {"its H to the face's Mo": 1.88}, "its_most_stretched_bond": "H–H, by 17%", "bader_charge_of_the_bound_molecule_e": -0.17, "binding_energy_eV": {"r²SCAN+rVV10": -0.5, "rev-vdW-DF2": -0.4, "optB88-vdW": -0.35, "spread": "0.15 eV (30%)"}, "vibrations": "calculated", "desorption": {"log10_prefactor_per_second_at_250_C": 14.5, "log10_rate_constant_per_second": {"r²SCAN+rVV10": [9.2, 10.2, 10.9], "rev-vdW-DF2": [10.3, 11.1, 11.7], "optB88-vdW": [10.9, 11.6, 12.1], "spread": [1.7, 1.4, 1.2]}}}, "fastest_reaction_by_r²SCAN+rVV10_at_250_C": {"equation": "H₂ → H* + H*", "sort": "scission of its H–H bond", "lengths_at_its_top_Å": {"H–H, parting": 1.06}, "bader_charge_of_the_gas's_atoms_at_its_end_e": -0.98, "barrier_eV": {"r²SCAN+rVV10": 0.05, "rev-vdW-DF2": 0.07, "optB88-vdW": 0.08, "spread": "0.03 eV"}, "top_eV": {"r²SCAN+rVV10": -0.45, "rev-vdW-DF2": -0.34, "optB88-vdW": -0.27, "spread": "0.18 eV (40%)"}, "reaction_energy_eV": {"r²SCAN+rVV10": -1.62, "rev-vdW-DF2": -1.41, "optB88-vdW": -1.33, "spread": "0.29 eV (18%)"}, "vibrations": "calculated"}, "log10_rate_of_the_fastest_reaction_per_site_per_second": {"r²SCAN+rVV10": [6.3, 6.2, 6.2], "rev-vdW-DF2": [6.3, 6.2, 6.1], "optB88-vdW": [6.2, 6.2, 6.1], "spread": [0.1, 0.0, 0.1]}}}, "co_reactant_on_what_the_precursor_leaves_at_250_C": {"HfO₂": {"the_fragment": "It's the product of O–H* + Mo(PhEt)₂ → O–Mo(PhEt)(PhEt·H)*. The fragment is taken as given. By r²SCAN+rVV10 at 250 °C and 10 Pa it forms at 10^-4.0 s⁻¹ for each site, and falls back at 10^3.3 s⁻¹. ·H₂ marks a ligand that has taken up two hydrogens. An atom that is called the face's may be the fragment's.", "cell": "1.19 nm², 142 atoms before the gas, 1×1 k-points and 540 eV", "whole_molecule": {"held_by": "no bond or hydrogen bond, going by distances", "shortest_distances_Å": {"its H to the face's O": 2.52}, "bader_charge_of_the_bound_molecule_e": -0.01, "binding_energy_eV": {"r²SCAN+rVV10": -0.11, "rev-vdW-DF2": -0.11, "optB88-vdW": -0.15, "HSE06-D3(BJ)": -0.14, "ωB97M-V": -0.13, "spread": "0.04 eV (36%)"}, "vibrations": "calculated", "desorption": {"log10_prefactor_per_second_at_250_C": 12.9, "log10_rate_constant_per_second": {"r²SCAN+rVV10": [12.7, 12.7, 12.7], "rev-vdW-DF2": [12.7, 12.7, 12.7], "optB88-vdW": [12.2, 12.3, 12.4], "HSE06-D3(BJ)": [12.3, 12.5, 12.5], "ωB97M-V": [12.4, 12.5, 12.6], "spread": [0.5, 0.4, 0.3]}}}, "fastest_reaction_by_r²SCAN+rVV10_at_250_C": {"equation": "Mo(PhEt)(PhEt·H)* + H₂ → Mo(PhEt·H)(H₂)* + PhEt, with the co-reactant's H–H bond parted", "doubts": ["Some of these results are doubtful; see the notes after them."], "sort": "displacement of the fragment's PhEt", "lengths_at_its_top_Å": {"Mo–C, parting": 4.96, "Mo–H, forming": 1.82}, "barrier_eV": {"r²SCAN+rVV10": 1.17, "rev-vdW-DF2": 1.24, "optB88-vdW": 1.19, "HSE06-D3(BJ)": 1.17, "ωB97M-V": 1.39, "spread": "0.22 eV (19%)"}, "top_eV": {"r²SCAN+rVV10": 1.07, "rev-vdW-DF2": 1.13, "optB88-vdW": 1.05, "HSE06-D3(BJ)": 1.03, "ωB97M-V": 1.26, "spread": "0.23 eV (21%)"}, "reaction_energy_with_the_by_product_in_the_gas_eV": {"r²SCAN+rVV10": 0.47, "rev-vdW-DF2": 0.46, "optB88-vdW": 0.7, "HSE06-D3(BJ)": 0.62, "ωB97M-V": 0.84, "spread": "0.38 eV (81%)"}, "desorption_barrier_of_the_by_product_eV": {"r²SCAN+rVV10": 0.97, "rev-vdW-DF2": 0.83, "optB88-vdW": 1.13, "HSE06-D3(BJ)": 1.19, "ωB97M-V": 1.1, "spread": "0.36 eV (37%)"}, "vibrations": "calculated", "log10_prefactor_per_second_at_250_C": 11.7, "notes_on_the_results": {"doubts": ["Another proposed path, which might be lower, came to nothing in DFT.", "Its saddle is very loose, or another motion's."]}}, "log10_rate_of_the_fastest_reaction_per_site_per_second": {"r²SCAN+rVV10": [-8.6, -6.0, -4.3], "rev-vdW-DF2": [-9.4, -6.6, -4.8], "optB88-vdW": [-8.3, -5.8, -4.1], "HSE06-D3(BJ)": [-8.2, -5.7, -4.0], "ωB97M-V": [-10.9, -7.9, -5.9], "spread": [2.7, 2.2, 1.9]}, "other_reactions": [{"equation": "Mo(PhEt)(PhEt·H)* + H₂ → MoH(PhEt)* + PhEt·H₂", "doubts": ["Some of these results are doubtful; see the notes after them."], "r²SCAN+rVV10": {"reaction_energy_with_the_by_product_in_the_gas_eV": 1.01, "the_same_with_the_product_settled_to_a_lower_form_which_the_rates_do_not_use_eV": 0.86}, "notes_on_the_results": {"doubts": ["It rises to its products, with no saddle.", "Another proposed path, which might be lower, came to nothing in DFT."]}}, {"equation": "Mo(PhEt)(PhEt·H)* + H₂ → MoH(PhEt)(PhEt·H)* + H*, with that H on an atom that held the fragment", "doubts": ["Some of these results are doubtful; see the notes after them."], "r²SCAN+rVV10": {"top_eV": 1.28}, "notes_on_the_results": {"doubts": ["At 250 °C its product mostly falls back.", "Its saddle is DFT's version of a proposed path's top, and wasn't joined to the reactants and the product, so a higher one may lie on the way."]}}]}}, "comparison": {"about": "These are calculated steps on ideal slabs, and no forecast of whether or where a film grows, even where the methods agree. A rule that we built on such steps called 22 of 50 published cases of selective deposition rightly (44%), where always saying “no selectivity” gets 25. What follows comes from the same states as the rates above. The precursor's uptake is how often an empty site gains it for at least a second. Where the bound molecule stays that long, every collision is assumed to count, less any that a calculated saddle before that state turns back. Otherwise it's the collisions times the chance of its likeliest reaction that leaves its central atom there. It has a range where a product can fall back or carry that atom off, or where the whole molecule, if it ignored its neighbours, would fill most sites but leaves within a second, as the further step that uses that state up takes a second or no time. Where r²SCAN+rVV10 has a by-product leave within that second, its calculated exit is the further step, and gives no range.", "log10_of_the_precursor's_uptake_on_Mo(110)_over_that_on_HfO₂": {"r²SCAN+rVV10": ["0.0 to 9.5", "8.1 to 11.4", "7.7 to 12.3"], "rev-vdW-DF2": ["10.9 to 12.6", "10.0 to 14.0", "9.3 to 14.9"], "optB88-vdW": ["0.0 to 6.9", "5.8 to 9.4", "5.8 to 10.8"], "spread": [10.9, 4.6, 4.1]}, "at_250_C": "By r²SCAN+rVV10, on Mo(110) the precursor binds by 4.0 eV and stays, and is assumed to be taken up at every collision, which is an upper limit, as any barrier on its way in is left out. On Mo(110) its bound state already has a bond far longer than in the gas, and so is partly reacted. On HfO₂ the precursor is taken up by reacting (O–H* + Mo(PhEt)₂ → O–Mo(PhEt)(PhEt·H)*), at about 10^-7 s⁻¹, or at about 10^-4 s⁻¹ if that product, which can fall back, is used up at once. On HfO₂ that reaction may have an easier way than the one that is given, so the rate may be too low. Its calculated uptake is at least tenfold faster on Mo(110) by all 3 methods."}, "run_times": {"about": "Measured hours of all the calculations that this pair draws on, most of which other records share. A card is a GPU.", "programs": ["dft", "dft", "PET-MAD-S 1.6.0", "simple-dftd3 1.7"], "r²SCAN+rVV10": {"core_hours": 1916.48}, "rev-vdW-DF2": {"core_hours": 65.43}, "optB88-vdW": {"core_hours": 63.92}, "HSE06-D3(BJ)": {"core_hours": 234.04, "card_hours": 0.04}, "ωB97M-V": {"core_hours": 572.6, "card_hours": 0.1}, "searches, and other runs": {"core_hours": 335.15, "card_hours": 0.31}}}